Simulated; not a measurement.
{"formula": "Zn2PdO4", "space_group": "Imma", "property": "Bader charges", "method": {"name": "r²SCAN, with Bader's analysis of the density", "program": "our DFT code", "known_error": "In our tests on over 100 crystals, our DFT code's and VASP's mean charges of an element differed by 0.01 e in the median, and by about 0.3 e at most, in perchlorates, where our DFT code's match a calculation with all the electrons."}, "notes": ["Sites are numbered by element in the order of the structure's list, and are given only where an element's atoms differ by 0.05 e or more.", "A Bader charge is not an oxidation state: in a salt it's usually smaller, and in an alloy it also counts how the atoms share the space.", "Our own script averages the atoms' charges, and gives any maximum of the density on a bond between two like atoms of a non-metal or metalloid to those atoms.", "The remaining notes are on the crystal's structure and ground state.", "The gap of an oxide of Zn, Cd, In or tetravalent Sn in r²SCAN is often half the real one."], "caution": "The crystal's structure or ground state is in some doubt; see the notes after the results.", "structure": {"cell": {"a": 5.881, "b": 6.044, "c": 8.653}, "sites": [["Zn", "4c", 0.25, 0.25, 0.25], ["Zn", "4e", 0, 0.25, 0.6475], ["Pd", "4a", 0, 0, 0], ["O", "8h", 0, 0.0176, 0.2315], ["O", "8i", 0.2284, 0.25, -0.0008]], "relaxed_in": "r²SCAN", "starting_structure": "a guess, made by putting other elements into another crystal's structure, and relaxing or resizing it with learned potentials"}, "values": {"mean_charges_e": {"Zn": 1.36, "Pd": 1.49, "O": -1.05}, "charges_of_unlike_sites_e": {"O1": -1.12, "O2": -0.98}, "mean_basin_volumes_Å3": {"Zn": 9.7, "Pd": 10.8, "O": 11.6}}, "ground_state": {"method": "r²SCAN", "program": "our DFT code", "energy_above_hull_meV_per_atom": 19, "magnetic_order": "none"}, "notes_on_the_results": {"notes": ["The remaining notes are on the crystal's structure and ground state.", "The crystal lies 19 meV per atom above another structure of this formula, one from Alexandria in space group P4_122."]}, "run_times": {"this_property": ["Our DFT code, r²SCAN single point with Bader charges (14 atoms, 288 k-points): 22 s on 4 vCPUs (AMD EPYC)."]}}